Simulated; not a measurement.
{"formula": "XeF3", "space_group": "P2_1/c", "property": "relaxed structure and formation energy", "method": {"name": "r²SCAN+rVV10", "program": "our DFT code", "known_error": "On crystals of molecules or chains in our tests, it missed measured formation enthalpies by 0.07 eV per atom and volumes by 3% on average; but in 131 F-rich crystals, r²SCAN+rVV10, mostly without a U, made every volume smaller than the measured one, by 6% on average. Its competing phases and elements may have used any of our builds. Put on one zero, their energies agreed within 0.13 meV per atom in nine of ten, but about one magnetic run in fifty ended in another state."}, "notes": ["The values with spin–orbit coupling rest on a further run, with no atom moved. All the others leave it out. In our tests on six compounds, our DFT code and VASP differed by 0.01 eV per atom on average in the coupling's effect on the formation energy.", "The hull is built from a list of measured and predicted phases of these elements, in the same method. Most of those were relaxed by a learned potential and then loosely by DFT, which in a few left the potential's cell as it was.", "The cohesive energy is relative to free atoms, and not to free molecules.", "Our list of phases has no other structure of this formula, so none was compared.", "In a crystal of molecules, the gap in r²SCAN+rVV10 was typically 35 to 45% narrower than by G₀W₀ in our tests.", "With spin–orbit coupling a gap in r²SCAN+rVV10 is usually too narrow, so it needn't be nearer the real one than the gap without."], "values": {"formation_energy_eV_per_atom": -0.739, "energy_above_hull_meV_per_atom": 3, "cohesive_energy_eV_per_atom": 1.4, "band_gap_eV": 3.53, "gap_is_direct": false, "least_direct_gap_eV": 3.55, "density_g_per_cm3": 4.42, "volume_Å3_per_atom": 17.68, "magnetic_order": "none", "formation_energy_with_spin_orbit_eV_per_atom": -0.755, "band_gap_with_spin_orbit_eV": 3.17, "least_direct_gap_with_spin_orbit_eV": 3.21, "dimensions_of_bonding": 0, "is_polar": false, "nearest_neighbours_Å": {"Xe–F": 1.96}, "neighbours": {"Xe1": "4 F (2 at 1.96 and 2 at 1.97 Å) [XeF₄ square]", "Xe2": "2 F at 2.01 Å (180° apart)", "F1": "1 Xe at 1.97 Å", "F2": "1 Xe at 1.96 Å", "F3": "1 Xe at 2.01 Å"}, "lowest_mixture_of_other_formulas": [{"formula": "XeF4", "space_group": "P2_1/c", "share_of_atoms": 0.625, "formation_energy_eV_per_atom": -0.769, "structure_is_from": "the Materials Project"}, {"formula": "XeF2", "space_group": "I4/mmm", "share_of_atoms": 0.375, "formation_energy_eV_per_atom": -0.699, "structure_is_from": "the Materials Project"}], "energy_above_that_mixture_meV_per_atom": 3}, "structure": {"cell": {"a": 6.316, "b": 7.254, "c": 6.182, "beta": 92.58}, "sites": [["Xe", "2a", 0, 0, 0], ["Xe", "2d", 0.5, 0, 0.5], ["F", "4e", -0.0052, 0.0872, 0.6987], ["F", "4e", 0.2874, 0.5979, 0.4741], ["F", "4e", 0.3238, 0.1907, 0.3378]], "relaxed_in": "r²SCAN+rVV10", "before_relaxation": {"source": "a measured one from the Crystallography Open Database", "space_group": "P2_1/c", "cell": {"a": 6.64, "b": 7.33, "c": 6.4, "beta": 92.67}, "sites": [["Xe", "2a", 0, 0, 0], ["Xe", "2d", 0.5, 0, 0.5], ["F", "4e", 0.0053, 0.0783, 0.7114], ["F", "4e", 0.26, 0.6087, 0.4837], ["F", "4e", 0.3319, 0.1875, 0.3476]]}}, "measured": ["Measured at an unlisted temperature: a = 6.640 Å, b = 7.330 Å, c = 6.400 Å and β = 92.67° (Burns et al., Acta Crystallographica, 1965; COD 1008087). The relaxed volume is 9.1% smaller. In the measured cell, the relaxed fractional coordinates put every atom within 0.21 Å of its measured place. One Xe atom's 4 nearest F in the measured crystal lie at a mean of 1.92 Å, and in the relaxed one the same atoms lie at a mean of 1.96 Å. Either the calculation or the measurement may be at fault, since published coordinates are often much less sure than the cell."], "notes_on_the_results": {"notes": ["DFT reaches this structure both by itself and after a learned potential has taken the relaxation's first steps. No distortion of lower symmetry was looked for, except any that an order of spins or orbitals brings, so the crystal may be unstable against one.", "A label such as Xe1 counts that element's sites, in the structure's order.", "Its volume ends 9% smaller than in the measured structure from which it began. The calculation leaves out thermal and zero-point expansion.", "The strongest bonds, judged by their lengths, form separate XeF₄ and XeF₂ groups, and the shortest contact between those is F–F at 2.74 Å.", "The formation energy is relative to Xe atoms and F₂ molecules.", "No moments survive from a start with parallel spins.", "The band gap is indirect, from Γ to a point near k = (0.36, 0, 0.4). The least direct gap lies at a point near k = (0.34, 0, 0.39). Here k is in the reciprocal axes of the conventional cell."]}, "run_times": {"relaxation_and_ground_state": ["Our DFT code, r²SCAN+rVV10 single point, 2 runs (16 atoms, 36 k-points, spin-polarised): 6 to 7 s each on 16 vCPUs (AMD EPYC).", "Our DFT code, r²SCAN+rVV10 single point (16 atoms, 24 k-points): 9 s on 4 vCPUs (AMD EPYC).", "Our DFT code, r²SCAN+rVV10 relaxation, 4 runs (16 atoms): from 7 s (24 k-points, 5 steps) to 11 s (36 k-points, 8 steps) on 16 vCPUs (AMD EPYC), summing to 36 s.", "Our DFT code, r²SCAN+rVV10 single point with band energies, 2 runs (16 atoms, 36 k-points): 7 s (bands at 37 k-points) and 10 s (bands at 99 k-points) on 16 vCPUs (AMD EPYC).", "Our DFT code, r²SCAN+rVV10+SOC single point with band energies, 2 runs (16 atoms, 24 k-points): 12 s (bands at 16 k-points) and 12 s (with a search for the band edges over many further k-points) on 16 vCPUs (AMD EPYC).", "Together these used 25 vCPU-minutes."]}}